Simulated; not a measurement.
{"formula": "KAl2(PO4)2F·4H2O", "space_group": "Pba2", "property": "orbital make-up of the electronic states", "method": {"name": "r²SCAN+rVV10, with Löwdin's projections of the states", "program": "our DFT code", "known_error": "In our tests on 61 crystals, our DFT code and VASP agreed within 0.05 eV on a centre and 1 point on a share nine times in ten, but another choice of orbitals often changes a share by 10 to 60% of itself, and typically moves a centre by 0.1 eV, or by 0.3 for an early metal's d and 0.7 for a metal's p."}, "notes": ["Our DFT code projects the states on free atoms' orbitals, made orthogonal by Löwdin's method, and our own script averages over energy, so counts and shares are approximate.", "A shell's centre is the mean energy of the middle 80% of its filled states, over all its element's atoms, and its marks are the means around their 10% and 90% points. Its count includes its share of the bonds, so a formally empty shell has one too.", "What a shell has below the lowest energy that is counted, as in the 2s bands of N, O and F, is left out, so its count can be short.", "Energies are from the valence-band top, and states are counted down to −12 eV, or −17 for K 3p. A shell may have gaps between its marks, so its centre is a mean and needn't be a level. Weight in a distant band can pull a mark far out, and the centre too.", "The shares of the highest filled and the lowest empty state are means over any states that are degenerate with them. Those within 0.3 eV can differ, since a flatter band nearby can outweigh that state.", "The remaining notes are on the crystal's structure and ground state.", "The gap in r²SCAN+rVV10 is typically 20 to 30% too narrow, by our tests."], "caution": "Some of these results are doubtful; see the notes after them.", "values": {"filled_shells": {"K 3p": {"electrons_per_atom": 6.0, "centre_eV": -10.86, "lower_mark_eV": -10.9, "upper_mark_eV": -10.8}, "Al 3p": {"electrons_per_atom": 0.7, "centre_eV": -5.16, "lower_mark_eV": -7.5, "upper_mark_eV": -2.4}, "H 1s": {"electrons_per_atom": 0.4, "centre_eV": -7.11, "lower_mark_eV": -8.5, "upper_mark_eV": -4.2}, "P 3p": {"electrons_per_atom": 1.1, "centre_eV": -4.78, "lower_mark_eV": -6.5, "upper_mark_eV": -2.5}, "O 2p": {"electrons_per_atom": 5.1, "centre_eV": -3.1, "lower_mark_eV": -7.3, "upper_mark_eV": -0.5}, "F 2p": {"electrons_per_atom": 5.7, "centre_eV": -4.21, "lower_mark_eV": -6.3, "upper_mark_eV": -2.1}}, "shares_within_0.3_eV_of_the_valence_band_top_percent": {"O 2p": 98, "the rest": 2}, "shares_within_0.3_eV_of_the_conduction_band_bottom_percent": {"H 1s": 14, "O 2p": 2, "Al 3p": 1, "the rest": 82}, "shares_of_the_highest_filled_state_percent": {"O 2p": 98, "the rest": 1}, "shares_of_the_lowest_empty_state_percent": {"H 1s": 14, "O 2p": 1, "the rest": 85}}, "structure": {"cell": {"a": 9.249, "b": 9.712, "c": 5.474}, "sites": [["K", "2a", 0, 0, 0.0011], ["Al", "4c", 0.1431, 0.3906, 0.0464], ["H", "4c", 0.0178, 0.729, 0.3637], ["H", "4c", 0.1468, 0.227, 0.4006], ["H", "4c", 0.2156, 0.8845, 0.4404], ["H", "4c", 0.2252, 0.5392, 0.4109], ["P", "4c", 0.1452, 0.6764, 0.7939], ["O", "4c", 0.0204, 0.324, 0.8133], ["O", "4c", 0.0725, 0.248, 0.2761], ["O", "4c", 0.1846, 0.7091, 0.5266], ["O", "4c", 0.2105, 0.536, 0.8614], ["O", "4c", 0.2021, 0.7864, 0.9693], ["O", "4c", 0.2369, 0.9585, 0.3227], ["F", "2b", 0, 0.5, 0.1803]], "relaxed_in": "r²SCAN+rVV10", "starting_structure": "a measured one from the Crystallography Open Database"}, "ground_state": {"method": "r²SCAN+rVV10", "program": "our DFT code", "energy_above_hull_meV_per_atom": 0, "magnetic_order": "none"}, "notes_on_the_results": {"notes": ["The highest energy at which K 3p holds most of the states is −10.81 eV, and the next band begins 2.05 eV above that.", "The rest of the states lies in shells that aren't named, such as most elements' outer s, or in no orbital, as between the atoms. At the conduction-band bottom it is so large that the named shells are a poor description. Most metals' empty p shells aren't projected on, so their neighbours' counts and shares take in part of that weight."]}, "run_times": {"this_property": ["Our DFT code, r²SCAN+rVV10 single point with density of states (52 atoms, 45 k-points, 360-point k-mesh for the density of states): 2.5 min on 16 vCPUs (AMD EPYC)."]}}